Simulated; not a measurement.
{"formula": "HfTiO4", "space_group": "I-4m2", "property": "Seebeck coefficient against doping and temperature", "of": {"carriers": "electrons"}, "method": {"name": "Boltzmann equation at a constant relaxation time, on HSE06's bands with spin–orbit coupling, as our own script fitted them to its levels and r²SCAN's", "program": "The DFT code and BoltzTraP2 26.3.1", "known_error": "In our only tests with gaps over 1 eV in r²SCAN, on three oxides and TiCoSb, whose gaps reach 2.2 eV, it fell short of all 14 measured coefficients, typically by a third."}, "notes": ["BoltzTraP2 interpolated the bands from 183 k-points that symmetry leaves distinct, and misses further points near the edges by about 1 meV.", "Each mass is that of one parabolic band with as many electrons and the same conductivity or Seebeck coefficient.", "While one sign of carrier conducts, the coefficient depends on how the relaxation time changes with energy, and not on its length. The second set of values has scattering in proportion to the density of states, which in doped crystals missed measurements by more, nearly always falling short, and sometimes had the wrong sign.", "The highest power factor is sought among the dopings of 10¹⁷ to 10²¹ per cm³ that give the coefficient the carriers' own sign, and leave the Fermi level within 0.5 eV of the gap.", "Doping only moves the Fermi level in the static crystal's bands, which is crude at 10²¹ per cm³. Phonon drag and polarons are left out, and whether the crystal can be so doped or so heated isn't calculated.", "The remaining notes are on the crystal's structure and ground state.", "The gap in r²SCAN is typically 20 to 30% too narrow, by our tests."], "caution": "Some of these results are doubtful; see the notes after them.", "structure": {"cell": {"a": 3.889, "c": 10.081}, "sites": [["Hf", "2a", 0, 0, 0], ["Ti", "2c", 0, 0.5, 0.25], ["O", "4e", 0, 0, 0.2131], ["O", "4f", 0, 0.5, 0.0546]], "relaxed_in": "r²SCAN", "starting_structure": "a calculated one from the Open Quantum Materials Database"}, "values": {"net_doping_per_cm3": [1e+18, 1e+19, 1e+20, 1e+21], "seebeck_coefficient_microvolt_per_K": {"300 K": [-551, -355, -172, -36], "600 K": [-636, -438, -243, -69], "900 K": [-677, -479, -282, -96]}, "seebeck_coefficient_with_scattering_by_density_of_states_microvolt_per_K": {"300 K": [-489, -295, -128, -29], "600 K": [-595, -398, -211, -57], "900 K": [-647, -449, -255, -79]}, "seebeck_coefficient_by_axis_microvolt_per_K": {"a": {"300 K": [-552, -356, -173, -36], "600 K": [-636, -438, -244, -69], "900 K": [-678, -480, -282, -97]}, "c": {"300 K": [-496, -298, -104, 37], "600 K": [-551, -353, -153, 47], "900 K": [-582, -383, -183, 29]}}, "conductivity_over_relaxation_time_1e18_per_ohm_m_s": {"300 K": [0.032, 0.32, 3.1, 27], "600 K": [0.03, 0.3, 3.0, 26], "900 K": [0.028, 0.28, 2.8, 25]}, "conductivity_over_relaxation_time_by_axis_1e18_per_ohm_m_s": {"a": {"300 K": [0.048, 0.48, 4.6, 40], "600 K": [0.045, 0.45, 4.4, 39], "900 K": [0.042, 0.42, 4.2, 37]}, "c": {"300 K": [0.0019, 0.019, 0.14, 0.16], "600 K": [0.001, 0.01, 0.083, 0.16], "900 K": [0.00063, 0.0062, 0.054, 0.14]}}, "fermi_level_above_the_conduction_band_bottom_eV": {"300 K": [-0.1, -0.04, 0.04, 0.23], "600 K": [-0.26, -0.14, -0.01, 0.22], "900 K": [-0.43, -0.25, -0.06, 0.21]}, "conductivity_mass_in_electron_masses": {"300 K": [0.87, 0.87, 0.9, 1.1], "600 K": [0.94, 0.94, 0.95, 1.1], "900 K": [1.0, 1.0, 1.0, 1.1]}, "seebeck_mass_in_electron_masses": {"300 K": [1.6, 1.6, 1.6, 1.2], "600 K": [1.5, 1.5, 1.5, 1.2], "900 K": [1.4, 1.4, 1.4, 1.1]}, "highest_power_factor_over_relaxation_time_1e10_W_per_m_K2_s": {"300 K": 9.6, "600 K": 21, "900 K": 30}, "doping_at_that_power_factor_per_cm3": {"300 K": 2e+20, "600 K": 3e+20, "900 K": 4e+20}, "seebeck_coefficient_at_that_power_factor_microvolt_per_K": {"300 K": -142, "600 K": -162, "900 K": -170}, "gap_of_these_bands_eV": 3.77}, "ground_state": {"method": "r²SCAN", "program": "dft", "energy_above_hull_meV_per_atom": 46, "magnetic_order": "none"}, "notes_on_the_results": {"notes": ["The bands are r²SCAN's, corrected by a fit to HSE06's own levels at 60 k-points. Near the edges the fit misses a point that is left out of it by about 1 meV, on average.", "The bands have a gap of 3.77 eV, against a gap of 2.63 eV in r²SCAN with spin–orbit coupling.", "Within 0.3 eV of their bottom, the conduction bands have minima at Γ (one valley).", "The values without an axis are for grains of all orientations side by side. It can conduct under 5% as well along c as it does at best, so the coefficient there is of little use.", "The remaining notes are on the crystal's structure and ground state.", "Another structure of this formula, one from the Materials Project in space group P1, lies 17 meV per atom below the crystal."]}, "run_times": {"this_property": ["r²SCAN+SOC single point with band energies, 4 runs (6 atoms, 147 k-points): from 8 s (bands at 5 k-points) to 22 s (bands at 60 k-points) on 4 vCPUs (AMD EPYC), summing to 58 s.", "r²SCAN+SOC single point with band energies (6 atoms, 147 k-points, bands at 121 k-points): 12 s on 16 vCPUs (AMD EPYC).", "Gaussian-process model of a hybrid's correction to the bands, 3 runs: 2 to 3 s each on 4 vCPUs (AMD EPYC), summing to 7 s.", "HSE06+SOC single point with band energies, 2 runs (6 atoms, 75 k-points, light settings): 42 s (bands at 20 k-points) and 44 s (bands at 28 k-points) on 16 vCPUs (AMD EPYC).", "BoltzTraP2, band interpolation and Boltzmann transport (6 atoms, 14 bands, 183 irreducible k-points): 12 s on 4 vCPUs (AMD EPYC).", "BoltzTraP2, band interpolation and search for valleys (6 atoms, 14 bands, 183 irreducible k-points): 6 s on 4 vCPUs (AMD EPYC).", "Together these used 32 vCPU-minutes."]}}